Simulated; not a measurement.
{"formula": "Ca2Bi2O5", "space_group": "P-1", "property": "Seebeck coefficient against doping and temperature", "of": {"carriers": "holes"}, "method": {"name": "Boltzmann equation at a constant relaxation time, on r²SCAN's bands with spin–orbit coupling", "program": "The DFT code and BoltzTraP2 26.3.1", "known_error": "In our only tests with gaps over 1 eV in r²SCAN, on three oxides and TiCoSb, whose gaps reach 2.2 eV, it fell short of all 14 measured coefficients, typically by a third. Our checks add no k-points between the lines that a note describes, so a value can occasionally be off by several times what they show, above all where many bands cross near an edge, as in a supercell."}, "notes": ["Each mass is that of one parabolic band with as many holes and the same conductivity or Seebeck coefficient.", "The values without an axis are for grains of all orientations side by side. In so low a symmetry the axes are the conductivity's principal ones, which are found anew at each doping and temperature.", "While one sign of carrier conducts, the coefficient depends on how the relaxation time changes with energy, and not on its length. The second set of values has scattering in proportion to the density of states, which in doped crystals missed measurements by more, nearly always falling short, and sometimes had the wrong sign.", "The highest power factor is sought among the dopings of 10¹⁷ to 10²¹ per cm³ that give the coefficient the carriers' own sign, and leave the Fermi level within 0.5 eV of the gap.", "Doping only moves the Fermi level in the static crystal's bands, which is crude at 10²¹ per cm³. Phonon drag and polarons are left out, and whether the crystal can be so doped or so heated isn't calculated."], "caution": "Some of these results are doubtful; see the notes after them.", "values": {"net_doping_per_cm3": [1e+18, 1e+19, 1e+20, 1e+21], "seebeck_coefficient_microvolt_per_K": {"300 K": [673, 475, 278, 97], "600 K": [735, 537, 338, 140], "900 K": [761, 562, 364, 162]}, "seebeck_coefficient_with_scattering_by_density_of_states_microvolt_per_K": {"300 K": [633, 435, 238, 65], "600 K": [712, 514, 316, 126], "900 K": [749, 550, 352, 155]}, "seebeck_coefficient_by_axis_microvolt_per_K": {"best conducting": {"300 K": [662, 464, 267, 88], "600 K": [729, 531, 333, 145], "900 K": [764, 566, 368, 172]}, "second": {"300 K": [661, 462, 265, 90], "600 K": [732, 534, 336, 141], "900 K": [761, 562, 364, 159]}, "third": {"300 K": [761, 563, 364, 134], "600 K": [756, 557, 355, 127], "900 K": [752, 554, 354, 144]}}, "conductivity_over_relaxation_time_1e18_per_ohm_m_s": {"300 K": [0.0045, 0.045, 0.43, 3.0], "600 K": [0.0027, 0.026, 0.26, 2.1], "900 K": [0.0019, 0.019, 0.19, 1.6]}, "conductivity_over_relaxation_time_by_axis_1e18_per_ohm_m_s": {"best conducting": {"300 K": [0.007, 0.07, 0.67, 4.3], "600 K": [0.0038, 0.038, 0.37, 3.0], "900 K": [0.0027, 0.027, 0.26, 2.3]}, "second": {"300 K": [0.005, 0.05, 0.48, 3.1], "600 K": [0.0027, 0.027, 0.26, 2.2], "900 K": [0.0019, 0.019, 0.19, 1.6]}, "third": {"300 K": [0.0016, 0.016, 0.16, 1.6], "600 K": [0.0015, 0.015, 0.14, 1.2], "900 K": [0.001, 0.01, 0.1, 0.84]}}, "fermi_level_below_the_valence_band_top_eV": {"300 K": [-0.15, -0.09, -0.03, 0.05], "600 K": [-0.36, -0.24, -0.12, 0.01], "900 K": [-0.58, -0.4, -0.22, -0.03]}, "conductivity_mass_in_electron_masses": {"300 K": [6.2, 6.2, 6.5, 9.3], "600 K": [11, 11, 11, 13], "900 K": [15, 15, 15, 18]}, "seebeck_mass_in_electron_masses": {"300 K": [4.0, 4.0, 4.0, 3.5], "600 K": [3.2, 3.2, 3.2, 2.8], "900 K": [2.6, 2.6, 2.6, 2.3]}, "highest_power_factor_over_relaxation_time_1e10_W_per_m_K2_s": {"300 K": 4.2, "600 K": 4.7, "900 K": 4.4}, "doping_at_that_power_factor_per_cm3": {"300 K": 3e+20, "600 K": 5e+20, "900 K": 7e+20}, "seebeck_coefficient_at_that_power_factor_microvolt_per_K": {"300 K": 186, "600 K": 197, "900 K": 200}, "gap_of_these_bands_eV": 3.02}, "structure": {"cell": {"a": 10.112, "b": 10.165, "c": 10.524, "alpha": 107.45, "beta": 116.87, "gamma": 93.32}, "sites": [["Ca", "2i", 0.0232, 0.4407, 0.3368], ["Ca", "2i", 0.071, 0.6709, 0.161], ["Ca", "2i", 0.1552, 0.9101, 0.9771], ["Ca", "2i", 0.2992, 0.2841, 0.1855], ["Ca", "2i", 0.3947, 0.653, 0.4848], ["Ca", "2i", 0.3993, 0.8426, 0.8538], ["Bi", "2i", 0.0727, 0.8116, 0.5341], ["Bi", "2i", 0.189, 0.0734, 0.3326], ["Bi", "2i", 0.2507, 0.1655, 0.8215], ["Bi", "2i", 0.2926, 0.5572, 0.0138], ["Bi", "2i", 0.3484, 0.4248, 0.6478], ["Bi", "2i", 0.4793, 0.9305, 0.3051], ["O", "2i", 0.0248, 0.0636, 0.7223], ["O", "2i", 0.0722, 0.5858, 0.9231], ["O", "2i", 0.1029, 0.1203, 0.1382], ["O", "2i", 0.12, 0.4239, 0.5786], ["O", "2i", 0.1362, 0.769, 0.7366], ["O", "2i", 0.152, 0.6708, 0.4081], ["O", "2i", 0.1949, 0.3403, 0.9668], ["O", "2i", 0.2228, 0.8829, 0.22], ["O", "2i", 0.3015, 0.959, 0.6773], ["O", "2i", 0.3254, 0.4049, 0.4339], ["O", "2i", 0.3315, 0.0897, 0.9968], ["O", "2i", 0.3251, 0.606, 0.232], ["O", "2i", 0.3991, 0.8324, 0.0724], ["O", "2i", 0.4286, 0.1331, 0.3409], ["O", "2i", 0.441, 0.638, 0.7257]], "relaxed_in": "r²SCAN", "starting_structure": "a calculated one from the Materials Project"}, "ground_state": {"method": "r²SCAN", "program": "dft", "energy_above_hull_meV_per_atom": 7, "magnetic_order": "none"}, "notes_on_the_results": {"notes": ["The holes are so heavy that they may hop rather than move in bands, which the calculation assumes.", "The bands have a gap of 3.02 eV, against a gap of 3.09 eV without spin–orbit coupling.", "Within 0.3 eV of their top, the valence bands have maxima at the zone-boundary point k = (0, 0.5, −0.5) (one valley), at the zone-boundary point k = (0, 0.5, −0.5) (one valley, 0.04 eV lower), at the zone-boundary point k = (0, 0.5, 0) (one valley, 0.12 eV lower) and at the zone-boundary point k = (0, 0.5, 0) (one valley, 0.26 eV lower). Here k is in the reciprocal axes of the conventional cell. Valleys with a barrier of under 15 meV between them count as one. Where two bands cross, the interpolation can make the crossing look like a valley.", "The sums count the calculated bands' states within 1.2 eV of the band edges, with BoltzTraP2's limit on the Fermi function's argument (fd._FD_XMAX) set to 60. For the second set, our script finds the mean squared velocity at each energy in bins of 0.005 meV, on up to eight randomly shifted k-meshes.", "BoltzTraP2 interpolated the bands from 1,124 k-points that symmetry leaves distinct, and misses further points near the edges by about 1 meV. The crystal's lattice planes lie up to 9.4 Å apart, so each k-point near a band edge was put on a line of 16 across the zone, at right angles to those planes. As a check, the sums were repeated with lines of half as many, and with a Fourier series that is smoother from one line to the next, each time with other random shifts. That changes the given tables of Seebeck coefficients and conductivities by 1% or less, with a coefficient's size taken as at least 86 μV/K and at most 500.", "The remaining notes are on the crystal's structure and ground state.", "Learned potentials relaxed some other structures of this formula and put them higher, and DFT didn't calculate them, so one may still be lower.", "Without spin–orbit coupling, a wide gap in r²SCAN of an oxide of Bi is typically within about 10% of the measured edge of absorption."]}, "run_times": {"this_property": ["r²SCAN+SOC single point with band energies, 3 runs (54 atoms, 18 k-points): from 2.3 min (bands at 26 k-points) to 3.9 min (bands at 54 k-points) on 16 vCPUs (AMD EPYC), summing to 9.9 min.", "r²SCAN+SOC single point with band energies, 12 runs (54 atoms, 18 k-points): from 12 min to 18 min (both of those: bands at 86 k-points) on 16 vCPUs (Intel Xeon), summing to 2.7 h.", "BoltzTraP2, band interpolation and Boltzmann transport, 3 runs (54 atoms, 37 bands): from 25 s (564 irreducible k-points) to 26 s (1,124 irreducible k-points) on 4 vCPUs (AMD EPYC), summing to 76 s.", "BoltzTraP2, band interpolation and search for valleys (54 atoms, 37 bands, 95 irreducible k-points): 2 s on 4 vCPUs (AMD EPYC).", "Together these used 46 vCPU-hours."]}}